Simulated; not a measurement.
{"formula": "CaAuZn2Sn", "space_group": "I4mm", "property": "Bader charges", "method": {"name": "r²SCAN, with Bader's analysis of the density", "program": "our DFT code", "known_error": "In our tests on over 100 crystals, our DFT code's and VASP's mean charges of an element differed by 0.01 e in the median, and by about 0.3 e at most, in perchlorates, where our DFT code's match a calculation with all the electrons."}, "notes": ["A Bader charge is not an oxidation state: in a salt it's usually smaller, and in an alloy it also counts how the atoms share the space.", "Our own script averages the atoms' charges, and gives any maximum of the density on a bond between two like atoms of a non-metal or metalloid to those atoms.", "Electrons between the atoms, as in an electride, count as an atom's unless the density has a maximum there.", "The values leave out spin–orbit coupling.", "The remaining notes are on the crystal's structure and ground state.", "r²SCAN puts grey tin, the reference for Sn, about 0.1 eV per atom too far below white tin, the metal (against the real difference in Mehl et al., arXiv:2010.07168). So a metal's formation energy can be about 0.1 eV too high for each Sn atom, as our fit to measured intermetallics also finds, with a wide scatter. That changes its energy above the hull only where elemental Sn is a competing phase."], "values": {"mean_charges_e": {"Ca": 1.45, "Au": -1.21, "Zn": 0.16, "Sn": -0.55}, "mean_basin_volumes_Å3": {"Ca": 15.0, "Au": 28.6, "Zn": 16.9, "Sn": 29.9}}, "structure": {"cell": {"a": 4.303, "c": 11.588}, "sites": [["Ca", "2a", 0, 0, 0], ["Au", "2a", 0, 0, 0.3936], ["Zn", "4b", 0, 0.5, 0.2666], ["Sn", "2a", 0, 0, 0.6259]], "relaxed_in": "r²SCAN", "starting_structure": "a guess, made by putting other elements into a known structure and scaling its cell"}, "ground_state": {"method": "r²SCAN", "program": "our DFT code", "energy_above_hull_meV_per_atom": 59, "magnetic_order": "none"}, "run_times": {"this_property": ["Our DFT code, r²SCAN single point with Bader charges (5 atoms, 864 k-points): 16 s on 4 vCPUs (AMD EPYC)."]}}